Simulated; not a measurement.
{"what": "The passage of one Ti atom through monolayer 1H-MoS₂ with O in place of both S atoms of one column.", "series": ["Metals through monolayer 1H-MoS₂ with O in place of both S atoms of one column (the metal changes)", "Ti through openings in monolayer 1H-MoS₂ (the opening changes)"], "method": "Plane-wave PAW DFT in our DFT code, with a smooth cutoff about 540 eV, Gaussian smearing of 0.01 eV, a dipole correction and a search for lower electronic states at each minimum and top. Structures, and every value that names no other method, are from r²SCAN+rVV10 on Γ alone, at its own lattice constant. The values of HSE06+rVV10, rev-vdW-DF2, RPBE are single points at those structures, and not their own minima or saddles. HSE06's rVV10 has our DFT code's own fitted damping. RPBE has no dispersion. Each value under energies includes the change that r²SCAN+rVV10 gave on a Γ-centred 3×3 k-mesh. The periodic cell is neutral, with one guest, and the sheet free-standing, with no substrate, metal film or field. Energies are static, with no zero-point or thermal terms, and with collinear spin and no spin–orbit coupling.", "search": "The learned potential PET-MAD-S 1.6 proposed the structures: it dropped the atom on up to ten spots of each face (or of one, where they're alike) and put it at 16 random places in the sheet, all within 2.4 Å of the defect's middle, and relaxed 13 ways through, of which 3 had their minima relaxed in DFT. The minima and tops given here were then relaxed in r²SCAN+rVV10, with every atom free and the cell fixed, the tops by a climbing elastic band. The atom was also dropped into the widest channel in r²SCAN+rVV10 itself. The path is the lowest over all those hops, which may be joined through copies by symmetry. Hops that looked far lower than the highest weren't climbed. No path was tried on which the atom stays behind in place of one of the sheet's, so a lower route may exist.", "lab_check": "The barriers are unchecked, as we found no measured one for a metal's passage through a known opening. Against related measurements, mostly on supported sheets or bulk crystals, r²SCAN+rVV10 missed two of our marks. Taking a top under the free atom's energy plus 0.3 eV as passable, it gave 4 of 5 reported outcomes (3 of them inferred with DFT's help), but not the only one that was blocked, Au at bilayer silica. For K on graphene it gave a binding 46% (0.46 eV) stronger, and a height just over 7% lower, than those on graphite, against marks of 25% and 7%. It met our marks on 6 bond lengths in graphene's holes (1.2% off on average; 4 are EXAFS fits of N-doped carbon powders) and on adatoms' sites and magnetism (5 of 6 right, but not Co's site).", "known_errors": "The search can miss a lower path or minimum. A second one, with other random starts and twice the effort, moved 5 of 58 random cases' barriers by over 0.1 eV: one down by 0.4 eV (53%), and four up by 8 to 14%. Another learned potential led DFT to a barrier over 0.1 eV lower in 2 of 27 (by 4 to 5%), and to such a deeper minimum in 1 of 28 (by 7% of its binding). Cells about twice as large moved 10 barriers by 0.05 eV on average (1.5% of their mean, but 45% of the smallest), and their binding energies by up to 7%, though the cases that depend most on the k-mesh weren't among them. In 4 cases VASP, on the same structures, differed by up to 0.02 eV in the barrier (at most 8%) and up to 0.13 eV in the binding energy (29% of that one).", "definitions": "A minimum counts if the guest has pulled none of the sheet's atoms from its place and lies within 3.2 Å of the defect's axis, or else only where no other was found. A landing is the lowest such one that an atom dropped from that side relaxed into, which can lie within the sheet, or at which the proposed paths stopped at over 2.1 Å from the middle on that side, if the way from there has the same top. A barrier is the path's top over that landing, so it leaves out the energy to get away again afterwards. The binding energy is the free atom's and the empty sheet's, less that of the deepest minimum that counts, which needn't lie on the path. A height is over the sheet's middle plane, as that lies about the atom. The solid metal is hcp Ti.", "empty_sheet": {"cell": "Mo27S52O2", "unstrained_lattice_constant_A": 3.172, "faces_are_alike": true, "widest_straight_channel_radius_to_the_nuclei_A": 1.77, "cell_moment_muB": {"r²SCAN+rVV10": 0.0, "HSE06+rVV10": 0.0, "rev-vdW-DF2": 0.0, "RPBE": 0.0}, "highest_filled_and_lowest_empty_level_from_the_upper_vacuum_eV": {"r²SCAN+rVV10": [-6.11, -4.48], "HSE06+rVV10": [-6.43, -4.36]}, "about": "This is the lowest form that was found from starts near the plain cut. One whose atoms have hopped to other sites could be lower.", "largest_move_as_the_opening_relaxed_A": 0.16}, "free_atom_moment_muB": {"r²SCAN+rVV10": 4.0, "HSE06+rVV10": 2.0, "rev-vdW-DF2": 3.47, "RPBE": 3.67}, "outcome": "A trap lies on the path, out of which the atom has to climb about 2.7 eV in r²SCAN+rVV10, more than the barrier from above. In r²SCAN+rVV10 the cell's moment is 2 μB at the upper landing and 0 at the top, so the barrier assumes that the spin changes freely on the way.", "energies": {"barrier_from_above_eV": {"r²SCAN+rVV10": 2.24, "HSE06+rVV10": 1.8, "rev-vdW-DF2": 2.27, "RPBE": 2.43}, "binding_energy_eV": {"r²SCAN+rVV10": 3.38, "HSE06+rVV10": 3.29, "rev-vdW-DF2": 3.8, "RPBE": 3.02}, "top_over_the_free_atom_eV": {"r²SCAN+rVV10": -1.13, "HSE06+rVV10": -1.48, "rev-vdW-DF2": -1.53, "RPBE": -0.59}, "deepest_minimum_over_the_solid_metal_eV": {"r²SCAN+rVV10": 1.5}, "top_over_the_solid_metal_eV": {"r²SCAN+rVV10": 3.74}, "deepest_minimum_over_an_adatom_on_the_perfect_sheet_eV": {"r²SCAN+rVV10": -0.94, "HSE06+rVV10": -1.06, "rev-vdW-DF2": -1.08, "RPBE": -0.94}, "top_over_an_adatom_on_the_perfect_sheet_eV": {"r²SCAN+rVV10": 1.31, "HSE06+rVV10": 0.74, "rev-vdW-DF2": 1.19, "RPBE": 1.49}}, "agreement": {"barrier_from_above": "The 4 functionals span 0.63 eV (28% of r²SCAN+rVV10's value), and agree on the sign.", "binding_energy": "The 4 functionals span 0.78 eV (23% of r²SCAN+rVV10's value), and agree on the sign.", "top_over_the_free_atom": "The 4 functionals span 0.94 eV (83% of r²SCAN+rVV10's value), and agree on the sign."}, "landing_from_above": {"height_A": 2.24, "nearest_neighbours_A": {"O": [1.8], "S": [2.41, 2.41], "Mo": [2.57, 3.34]}, "guest_hirshfeld_moment_muB": 1.14, "guest_bader_charge_e": 1.44, "sheet_bonds_opened": ["Mo–O from 2.06 to 3.00 Å"], "largest_move_of_a_sheet_atom_A": 0.69, "cell_moment_muB": {"r²SCAN+rVV10": 2.0, "HSE06+rVV10": 2.0, "rev-vdW-DF2": 2.0, "RPBE": 2.0}, "highest_filled_and_lowest_empty_level_from_the_upper_vacuum_eV": {"r²SCAN+rVV10": [-4.48, -4.09], "HSE06+rVV10": [-4.84, -4.01]}}, "top_of_the_path": {"height_A": 0.62, "nearest_neighbours_A": {"O": [1.84, 1.93], "Mo": [2.48, 2.68, 2.68], "S": [2.51, 2.51]}, "guest_hirshfeld_moment_muB": 0.0, "guest_bader_charge_e": 1.69, "sheet_bonds_opened": ["Mo–O from 2.06 to 4.32 Å", "Mo–O from 2.06 to 3.55 Å"], "sheet_bonds_made": ["Mo–S from 4.10 to 2.50 Å", "Mo–S from 4.10 to 2.52 Å"], "largest_move_of_a_sheet_atom_A": 1.71, "cell_moment_muB": {"r²SCAN+rVV10": 0.0, "HSE06+rVV10": 0.0, "rev-vdW-DF2": 0.0, "RPBE": 0.0}, "highest_filled_and_lowest_empty_level_from_the_upper_vacuum_eV": {"r²SCAN+rVV10": [-5.31, -4.69], "HSE06+rVV10": [-5.68, -4.49]}, "energy_of_bending_the_sheet_alone_eV": 7.36}, "lower_minimum_with_an_atom_of_the_sheet_out_of_its_place": {"under_the_deepest_that_counts_eV": 0.53, "height_A": 1.93, "from_the_axis_A": 0.81, "nearest_neighbours_A": {"O": [1.67], "S": [2.54, 2.54], "Mo": [2.66, 2.66, 3.1]}, "sheet_bonds_opened": ["Mo–O from 2.06 to 3.42 Å", "Mo–O from 2.06 to 3.42 Å"]}, "path": {"about": "From above to below, in r²SCAN+rVV10, without the finer mesh. Energies count from the landing from above, and the images' include the smearing's entropy.", "steps": [{"minimum_eV": 0.0, "height_A": 2.24, "nearest_neighbours_A": {"O": [1.8], "S": [2.41, 2.41], "Mo": [2.57, 3.34]}}, {"hop": "climbed", "top_eV": 2.21, "images_height_A": [2.24, 2.22, 2.06, 2.3, 1.73, 1.28, 1.17, 0.62, -0.0], "images_eV": [0.0, 0.18, -0.26, 0.15, 0.88, 1.42, 1.62, 2.21, 1.79], "images_cell_moment_muB": [2.0, 2.0, 0.0, 2.0, 0.0, 0.0, 0.0, 0.0, 0.0], "its_dips_relaxed": [{"minimum_eV": -0.53, "height_A": 1.93, "nearest_neighbours_A": {"O": [1.67], "S": [2.54, 2.54], "Mo": [2.66, 2.66, 3.1]}}]}, {"minimum_eV": 1.79, "height_A": -0.0, "nearest_neighbours_A": {"O": [1.88, 1.88], "Mo": [2.38, 2.66, 2.66, 3.26, 3.27], "S": [2.79, 2.79, 2.79, 2.79]}}, {"hop": "a copy of another by symmetry", "top_eV": 2.21, "images_height_A": [0.0, -0.62, -1.17, -1.28, -1.73, -2.3, -2.06, -2.22, -2.24], "images_eV": [1.79, 2.21, 1.62, 1.42, 0.88, 0.15, -0.26, 0.18, 0.0], "images_cell_moment_muB": [0.0, 0.0, 0.0, 0.0, 0.0, 2.0, 0.0, 2.0, 2.0], "its_dips_relaxed": [{"minimum_eV": -0.53, "height_A": -1.93, "nearest_neighbours_A": {"O": [1.67], "S": [2.54, 2.54], "Mo": [2.66, 2.66, 3.1]}}]}, {"minimum_eV": 0.0, "height_A": -2.24, "nearest_neighbours_A": {"O": [1.8], "S": [2.41, 2.41], "Mo": [2.57, 3.34]}}], "crosses_this_far_from_the_axis_A": 1.1, "higher_paths_tops_eV": [3.48, 3.5]}, "structures": {"about": "Cartesian positions in Å, from r²SCAN+rVV10, of the guest and of 24 of the sheet's atoms about its way.", "cell": [[14.276, 8.242, 0.0], [-14.276, 8.242, 0.0], [0.0, 0.0, 17.0]], "empty": ["Mo 3.14 -1.81 0.00", "Mo 1.46 0.84 0.00", "S 3.10 0.01 1.55", "S 3.10 0.01 -1.55", "S -4.75 2.74 1.56", "S -4.75 2.74 -1.56", "Mo -1.46 0.84 0.00", "O 0.00 0.00 1.17", "O 0.00 0.00 -1.17", "Mo -3.16 3.63 0.00", "S -1.56 2.68 1.55", "S -1.56 2.68 -1.55", "Mo 0.00 3.63 0.00", "S 1.56 2.68 1.55", "S 1.56 2.68 -1.55", "Mo -3.14 -1.81 0.00", "S -1.54 -2.69 1.55", "S -1.54 -2.69 -1.55", "Mo 0.00 -1.69 0.00", "S 1.54 -2.69 1.55", "S 1.54 -2.69 -1.55", "Mo -4.72 0.92 0.00", "S -3.10 0.01 1.55", "S -3.10 0.01 -1.55"], "landing_from_above": ["Ti -0.96 0.55 2.33", "Mo 3.17 -1.83 0.02", "Mo 1.52 0.84 0.11", "S 3.21 0.00 1.58", "S 3.09 0.02 -1.51", "S -4.77 2.76 1.50", "S -4.77 2.75 -1.61", "Mo -1.67 0.96 -0.11", "O 0.47 -0.27 1.61", "O -0.04 0.02 -0.91", "Mo -3.19 3.67 -0.06", "S -1.59 2.74 1.55", "S -1.54 2.79 -1.62", "Mo 0.01 3.66 0.02", "S 1.57 2.70 1.61", "S 1.56 2.65 -1.49", "Mo -3.16 -1.84 0.02", "S -1.56 -2.71 1.61", "S -1.51 -2.68 -1.49", "Mo 0.03 -1.74 0.11", "S 1.60 -2.78 1.58", "S 1.52 -2.68 -1.51", "Mo -4.78 0.92 -0.06", "S -3.17 0.01 1.55", "S -3.19 -0.06 -1.62"], "top_of_the_path": ["Ti -0.94 0.54 0.72", "Mo 3.24 -1.87 0.05", "Mo 1.67 0.79 0.17", "S 3.31 -0.06 1.65", "S 3.16 -0.04 -1.49", "S -4.64 2.68 1.35", "S -4.72 2.72 -1.65", "Mo -2.93 1.69 -0.19", "O 0.47 -0.27 1.59", "O 0.09 -0.05 -0.79", "Mo -3.11 4.10 -0.12", "S -1.59 2.83 1.53", "S -1.54 2.92 -1.65", "Mo 0.07 3.67 0.01", "S 1.61 2.71 1.62", "S 1.59 2.59 -1.47", "Mo -3.15 -1.89 0.01", "S -1.54 -2.74 1.62", "S -1.45 -2.67 -1.47", "Mo 0.15 -1.84 0.17", "S 1.70 -2.83 1.65", "S 1.61 -2.72 -1.49", "Mo -5.11 0.64 -0.12", "S -3.24 -0.04 1.53", "S -3.30 -0.13 -1.65"]}, "run_times": ["relaxation with r²SCAN+rVV10 in our DFT code (3 atoms): 6 s on 8 vCPUs (AMD EPYC).", "starting structures, relaxed by the learned potential PET-MAD-S 1.6 (81 atoms): 46 s on 4 vCPUs (AMD EPYC).", "r²SCAN+rVV10 relaxations in our DFT code, with searches for lower electronic states, 14 runs (81 to 82 atoms): 117 to 1,535 s each on 16 vCPUs (AMD EPYC, Intel Xeon).", "a search for resting places and paths, by the learned potential PET-MAD-S 1.6 (82 atoms): 1,705 s on 8 vCPUs (AMD EPYC).", "r²SCAN+rVV10 climbing elastic band in our DFT code, with a search for lower electronic states at its top, 3 runs (82 atoms): 2,668 to 5,100 s each on 16 vCPUs (AMD EPYC, Intel Xeon).", "single points in our DFT code, with searches for lower electronic states, by r²SCAN+rVV10, rev-vdW-DF2, RPBE, 4 runs (1 to 82 atoms): 460 to 1,168 s each on 16 vCPUs (AMD EPYC, Intel Xeon).", "HSE06+rVV10 single point in our DFT code, started from r²SCAN+rVV10's, with searches for lower electronic states, 4 runs (1 to 82 atoms): 30 to 53 s each on one H200.", "single points in our DFT code, with searches for lower electronic states, by r²SCAN+rVV10 (81 atoms): 287 s on 16 vCPUs (Intel Xeon).", "r²SCAN+rVV10 single points of the free atom in our DFT code, from 2 starts of its spin, with searches for lower electronic states (1 atoms): 177 s on 8 vCPUs (Intel Xeon).", "rev-vdW-DF2 single points of the free atom in our DFT code, from 2 starts of its spin, with searches for lower electronic states (1 atoms): 237 s on 8 vCPUs (Intel Xeon).", "RPBE single points of the free atom in our DFT code, from 2 starts of its spin, with searches for lower electronic states (1 atoms): 212 s on 8 vCPUs (Intel Xeon).", "HSE06+rVV10 single points of the free atom in our DFT code, from 2 starts of its spin, with searches for lower electronic states (1 atoms): 242 s on 8 vCPUs (AMD EPYC).", "r²SCAN+rVV10 relaxation of the solid metal in our DFT code (2 atoms): 27 s on 8 vCPUs (AMD EPYC)."]}